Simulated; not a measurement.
{"formula": "BiInSnO6", "space_group": "P4_2nm", "property": "Bader charges", "method": {"name": "r²SCAN, with Bader's analysis of the density", "program": "our DFT code", "known_error": "In our tests on over 100 crystals, our DFT code's and VASP's mean charges of an element differed by 0.01 e in the median, and by about 0.3 e at most, in perchlorates, where our DFT code's match a calculation with all the electrons."}, "notes": ["A Bader charge is not an oxidation state: in a salt it's usually smaller, and in an alloy it also counts how the atoms share the space.", "Our own script averages the atoms' charges, and gives any maximum of the density on a bond between two like atoms of a non-metal or metalloid to those atoms.", "The values leave out spin–orbit coupling.", "The remaining notes are on the crystal's structure and ground state.", "The gap of an oxide of Zn, Cd, In or tetravalent Sn in r²SCAN is often half the real one."], "values": {"mean_charges_e": {"Bi": 2.66, "In": 2.04, "Sn": 2.61, "O": -1.22}, "mean_basin_volumes_Å3": {"Bi": 12.6, "In": 11.5, "Sn": 10.1, "O": 13.7}}, "structure": {"cell": {"a": 4.859, "c": 9.838}, "sites": [["Bi", "2a", 0, 0, 0], ["In", "2a", 0, 0, 0.3329], ["Sn", "2a", 0, 0, 0.666], ["O", "4c", 0.1889, 0.1889, 0.8306], ["O", "4c", 0.1939, 0.1939, 0.5055], ["O", "4c", 0.1991, 0.1991, 0.1628]], "relaxed_in": "r²SCAN", "starting_structure": "a calculated one from the Alexandria database"}, "ground_state": {"method": "r²SCAN", "program": "our DFT code", "energy_above_hull_meV_per_atom": 26, "magnetic_order": "none"}, "run_times": {"this_property": ["Our DFT code, r²SCAN single point with Bader charges (18 atoms, 192 k-points): 30 s on 4 vCPUs (AMD EPYC)."]}}